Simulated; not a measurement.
{"formula": "Sc3Au4Ga4", "space_group": "Immm", "property": "relaxed structure and formation energy", "method": {"name": "r²SCAN", "program": "our DFT code", "known_error": "On alloys and other crystals with few anions or none in our tests, it missed measured formation enthalpies by 0.05 eV per atom and volumes by 1.5% on average. Its competing phases and elements may have used any of our builds. Put on one zero, their energies agreed within 0.13 meV per atom in nine of ten, but about one magnetic run in fifty ended in another state."}, "notes": ["A learned potential took the relaxation's first steps, and DFT finished it. No distortion of lower symmetry was looked for, except any that an order of spins or orbitals brings, so the crystal may be unstable against one.", "The values with spin–orbit coupling rest on a further run, with no atom moved. All the others leave it out. In our tests on six compounds, our DFT code and VASP differed by 0.01 eV per atom on average in the coupling's effect on the formation energy.", "The hull is built from a list of measured and predicted phases of these elements, in the same method. Most of those were relaxed by a learned potential and then loosely by DFT, which in a few left the potential's cell as it was.", "In our tests the cohesive energies of 22 transition metals missed by 0.4 eV per atom on average, and a compound carries its elements' errors in proportion.", "The states at the Fermi level are averaged over about 0.1 eV.", "A label such as Sc1 counts that element's sites, in the structure's order.", "The formation energy is relative to hcp Sc (ferromagnetic in r²SCAN, unlike the real metal; the moments lower that metal by about 40 meV per Sc atom), fcc Au and α-Ga.", "Our list of phases has no other structure of this formula, so none was compared."], "structure": {"cell": {"a": 3.306, "b": 4.475, "c": 26.964}, "sites": [["Sc", "2a", 0, 0, 0], ["Sc", "4j", 0.5, 0, 0.3609], ["Au", "4i", 0, 0, 0.2709], ["Au", "4j", 0.5, 0, 0.0913], ["Ga", "4i", 0, 0, 0.454], ["Ga", "4j", 0.5, 0, 0.1851]], "relaxed_in": "r²SCAN", "before_relaxation": {"source": "a calculated one from the Alexandria database", "space_group": "Immm", "cell": {"a": 3.289, "b": 4.526, "c": 27.368}, "sites": [["Sc", "2a", 0, 0, 0], ["Sc", "4j", 0.5, 0, 0.3613], ["Au", "4i", 0, 0, 0.2712], ["Au", "4j", 0.5, 0, 0.0911], ["Ga", "4i", 0, 0, 0.4542], ["Ga", "4j", 0.5, 0, 0.1846]]}}, "values": {"formation_energy_eV_per_atom": -0.66, "energy_above_hull_meV_per_atom": 46, "cohesive_energy_eV_per_atom": 4.04, "band_gap_eV": 0.0, "states_at_fermi_level_per_eV_per_atom": 0.42, "unenhanced_sommerfeld_coefficient_mJ_per_K2_per_mol_of_atoms": 0.99, "density_g_per_cm3": 10.0, "volume_Å3_per_atom": 18.13, "magnetic_order": "none", "formation_energy_with_spin_orbit_eV_per_atom": -0.68, "band_gap_with_spin_orbit_eV": 0.0, "states_at_fermi_level_with_spin_orbit_per_eV_per_atom": 0.42, "dimensions_of_bonding": 3, "is_polar": false, "nearest_neighbours_Å": {"Ga–Ga": 2.48, "Au–Ga": 2.53, "Sc–Au": 2.94}, "neighbours": {"Sc1": "4 Au at 2.97 Å, 8 Ga at 3.05 Å and 2 Sc at 3.31 Å", "Sc2": "6 Au (2 at 2.94 and 4 at 3.07 Å), 6 Ga (2 at 3.00 and 4 at 3.05 Å) and 2 Sc at 3.31 Å", "Au1": "4 Ga (2 at 2.53 and 2 at 2.84 Å, the nearest two 124° apart), 2 Sc at 2.94 Å and 4 Au at 3.00 Å", "Au2": "3 Ga (1 at 2.53 and 2 at 2.55 Å) and 6 Sc (2 at 2.97 and 4 at 3.07 Å)", "Ga1": "1 Ga at 2.48 Å, 2 Au at 2.55 Å and 6 Sc (2 at 3.00 and 4 at 3.05 Å)", "Ga2": "5 Au (3 at 2.53 and 2 at 2.84 Å) and 4 Sc at 3.05 Å"}, "lowest_mixture_of_other_formulas": [{"formula": "ScAuGa", "space_group": "Imm2", "share_of_atoms": 0.727, "formation_energy_eV_per_atom": -0.805, "structure_is_by_analogy": true}, {"formula": "AuGa2", "space_group": "Fm-3m", "share_of_atoms": 0.182, "formation_energy_eV_per_atom": -0.225, "structure_is_from": "the Materials Project"}, {"formula": "ScAu2", "space_group": "I4/mmm", "share_of_atoms": 0.091, "formation_energy_eV_per_atom": -0.874, "structure_is_from": "the Materials Project"}], "energy_above_that_mixture_meV_per_atom": 46}, "notes_on_the_results": {"notes": ["No lower state came from starting with parallel or opposed spins."]}, "run_times": {"relaxation_and_ground_state": ["The learned potential PET-MAD, first guess at the structure, which DFT may not use (11 atoms): 10 s on 4 vCPUs (AMD EPYC).", "Our DFT code, r²SCAN single point, 11 runs (11 atoms): from 14 s (192 k-points, light settings) to 48 s (192 k-points, spin-polarised, light settings) on 4 vCPUs (AMD EPYC), summing to 4.9 min.", "Our DFT code, r²SCAN single point, 4 runs (22 atoms, spin-polarised, light settings): from 27 s (162 k-points) to 44 s (120 k-points) on 16 vCPUs (AMD EPYC), summing to 2.4 min.", "Our DFT code, r²SCAN relaxation (11 atoms, 240 k-points, 5 steps): 15 s on 16 vCPUs (AMD EPYC).", "Our DFT code, r²SCAN single point with band energies (11 atoms, 240 k-points, bands at 206 k-points): 15 s on 16 vCPUs (AMD EPYC).", "Our DFT code, r²SCAN single point with density of states (11 atoms, 144 k-points, 1,152-point k-mesh for the density of states): 14 s on 16 vCPUs (AMD EPYC).", "Our DFT code, r²SCAN+SOC single point with density of states (11 atoms, 144 k-points, 1,152-point k-mesh for the density of states): 43 s on 16 vCPUs (AMD EPYC).", "Together these used 82 vCPU-minutes."]}}